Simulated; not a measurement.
{"material": "amorphous Sb₅₅In₁₃Se₃₂", "family": "infrared chalcogenide glasses", "design": {"base": "Sb", "second": "Se", "second_percent": 32, "third": "In", "third_percent": 13, "fourth": null, "fourth_percent": 0}, "nominal_atomic_percent": {"In": 13.0, "Sb": 55.0, "Se": 32.0}, "method": "One cell of this glass, which learned potentials quenched from the melt and DFT then relaxed. One cell's values scatter about the glass's. The melts were cooled under a load, which was chosen to bring six trial glasses near their measured densities. So fast a quench leaves more disorder than a real glass has, and the composition may really crystallise or unmix. VASP then calculated the cells in r²SCAN+rVV10 at one k-point, without spin. A cell counts as relaxed if no force is over 0.15 eV/Å. A learned potential proposes how the ions follow a strain or a field, and directions in which it slides are pinned. That can leave one cell's modulus a fifth too high. The moduli are Voigt's averages, an upper bound. Neighbours are counted within 0.4 Å of the sum of their covalent radii but not across four-membered rings, and their means are over the atoms. The mean bond length averages each kind of bond's median. The formation energy is from the elements' crystals and molecules, whose runs had their own cutoff and k-meshes, with no correction. The electrons' responses are plain r²SCAN's. The spectrum is of independent electrons on a finer mesh, with the empty bands raised by HSE06's shift. Tauc's line is fitted where α is 100,000 to 400,000 per cm. The index is at 1550 nm, from that spectrum alone. The index leaves out the defects' absorption, below the Tauc gap or under 0.25 eV in r²SCAN. A nearly gapless cell's index can be a fifth from the others'.", "check_against_measurements": {"summary": "Against measurements on chalcogenide films and glasses, this method's mean error, and its root-mean-square error in a change, were: density 3% low and 4% (32 cases, and 1 with no value); Young's modulus 14% low and 20% (32 cases); index 7% high and 11% (18 cases); dielectric constant κ 4% high and 24% (8 cases, and 2 with no value); Tauc gap 22% low and 29% (27 cases). Over amorphous materials of all sorts, they were 1% high and 2% for 50 bond lengths, and 1% high and 13% for 53 coordination numbers. Between like materials the Tauc gap did no better than predicting no change. There were too few cases to judge dielectric constant κ. No formation energy or thermal conductivity was compared.", "properties": {"density": {"bar": "met", "least_change_taken_as_resolved": "10%"}, "Young's modulus": {"bar": "missed, with an error in a change of 20%, against a bar of 13% and 44% for predicting no change", "least_change_taken_as_resolved": "22%"}, "refractive index": {"bar": "missed, with an error in a change of 11%, against a bar of 3.5% and 22% for predicting no change", "least_change_taken_as_resolved": "13%"}, "mean bond length": {"bar": "missed, with an error in a change of 2.7% among films, against a bar of 2% and 22% for predicting no change", "least_change_taken_as_resolved": "4%"}, "mean coordination number": {"bar": "missed, with an error in a change of 13% (15% among films), against a bar of 10% and 69% for predicting no change", "least_change_taken_as_resolved": "17%"}}, "failed": {"Tauc gap, between like materials": "an error in a change of 29%, against a bar of 9% and 24% for predicting no change"}}, "atoms_in_the_cell": {"In": 13, "Sb": 55, "Se": 32}, "density_g_per_cm3": 5.888, "youngs_modulus_gpa": 29.55, "mean_coordination": 3.24, "mean_bond_length_angstrom": 2.81, "formation_energy_ev_per_atom": -0.125, "bulk_modulus_gpa": 22.903, "shear_modulus_gpa": 11.498, "failures": [], "structure_from_the_learned_potential": {"cubic_cell_side_angstrom": 14.303, "positions_angstrom": {"In": [[12.432, 3.599, 11.429], [4.593, 12.593, 4.899], [10.045, 5.216, 13.886], [10.18, 1.973, 3.811], [9.882, 0.848, 9.766], [10.148, 9.978, 10.135], [7.431, 9.59, 6.588], [3.815, 8.546, 5.823], [0.6, 1.355, 3.463], [12.676, 0.532, 6.313], [4.607, 8.722, 9.222], [9.242, 7.391, 2.813], [11.763, 10.418, 13.764]], "Sb": [[1.618, 11.752, 7.896], [1.132, 10.406, 10.887], [14.092, 6.471, 4.757], [13.129, 11.647, 3.213], [3.78, 3.226, 3.612], [1.503, 7.822, 0.918], [11.95, 5.183, 3.335], [11.498, 8.209, 7.102], [4.873, 3.219, 11.54], [11.835, 11.129, 5.891], [5.589, 12.934, 12.999], [9.01, 12.554, 10.937], [9.647, 0.928, 0.038], [0.559, 3.777, 9.327], [9.513, 12.652, 5.156], [3.172, 8.551, 11.647], [0.392, 9.303, 6.845], [7.923, 12.243, 7.493], [1.708, 5.24, 2.874], [7.583, 4.898, 9.097], [2.278, 12.694, 12.171], [13.665, 8.559, 2.802], [10.94, 3.799, 7.337], [3.885, 3.64, 0.707], [0.144, 14.155, 10.893], [14.291, 9.266, 13.251], [4.892, 6.491, 0.357], [7.461, 4.499, 11.981], [5.12, 13.329, 2.164], [4.387, 3.081, 7.03], [3.132, 10.226, 1.551], [6.435, 1.395, 3.111], [6.57, 2.58, 0.531], [6.227, 12.21, 10.239], [12.761, 5.754, 8.163], [2.625, 1.326, 13.637], [1.625, 3.772, 6.595], [13.077, 7.279, 11.574], [3.928, 0.534, 8.358], [9.661, 5.795, 5.117], [5.692, 5.323, 4.131], [4.668, 4.918, 9.233], [7.52, 9.266, 13.107], [12.356, 13.964, 0.164], [14.061, 1.618, 13.12], [2.443, 14.224, 1.771], [7.825, 10.893, 2.867], [4.733, 10.219, 13.469], [1.459, 6.222, 10.646], [13.388, 5.326, 13.656], [7.164, 5.214, 1.588], [1.088, 12.005, 0.475], [8.253, 12.047, 13.754], [6.079, 1.027, 10.207], [1.736, 12.505, 5.11]], "Se": [[12.605, 9.503, 9.101], [9.207, 8.255, 8.338], [1.701, 9.852, 4.504], [11.537, 7.46, 1.474], [12.61, 0.011, 3.566], [8.293, 3.636, 4.66], [12.11, 12.615, 12.239], [4.093, 10.755, 7.572], [8.742, 0.056, 2.586], [2.077, 7.471, 7.603], [5.713, 6.5, 12.195], [3.895, 7.178, 3.551], [10.32, 8.645, 12.438], [6.198, 13.945, 6.489], [9.354, 9.481, 4.585], [10.913, 11.384, 1.752], [9.963, 0.65, 6.236], [5.754, 10.277, 4.443], [12.218, 1.866, 8.827], [10.976, 5.406, 10.044], [6.933, 9.66, 10.393], [7.766, 2.301, 8.592], [1.567, 4.868, 12.859], [1.155, 1.167, 6.049], [12.335, 3.1, 5.138], [0.056, 3.349, 1.965], [5.887, 7.5, 7.189], [10.749, 2.95, 1.319], [7.282, 8.658, 1.6], [2.121, 1.674, 10.183], [10.058, 2.407, 11.983], [12.966, 12.653, 7.673]]}}, "structure_relaxed_by_dft": {"cubic_cell_side_angstrom": 14.458, "positions_angstrom": {"In": [[12.706, 3.588, 11.47], [4.712, 12.74, 4.956], [10.275, 5.108, 13.819], [10.192, 1.972, 3.832], [9.997, 0.964, 9.957], [10.16, 10.166, 10.324], [7.52, 9.657, 6.661], [3.873, 8.668, 5.994], [0.843, 1.344, 3.403], [12.847, 0.558, 6.255], [4.753, 8.871, 9.428], [9.202, 7.438, 2.739], [11.895, 10.533, 13.82]], "Sb": [[1.716, 11.934, 7.955], [1.18, 10.53, 10.904], [14.05, 6.664, 4.745], [13.306, 11.849, 3.119], [3.93, 3.128, 3.582], [1.333, 7.604, 0.951], [12.056, 5.194, 3.299], [11.604, 8.548, 7.267], [4.77, 3.367, 11.772], [11.874, 11.306, 5.746], [5.728, 13.059, 13.329], [9.12, 12.771, 11.156], [9.954, 0.842, 0.092], [0.495, 3.925, 9.273], [9.456, 12.825, 5.278], [3.137, 8.593, 11.729], [0.412, 9.503, 6.937], [7.954, 12.308, 7.687], [1.634, 5.377, 3.082], [7.6, 4.963, 9.36], [2.338, 12.751, 12.283], [13.621, 8.64, 2.673], [11.09, 3.9, 7.419], [3.927, 3.584, 0.642], [0.283, 14.263, 10.867], [14.447, 9.417, 13.33], [4.846, 6.568, 0.517], [7.429, 4.534, 12.265], [5.37, 13.59, 2.272], [4.457, 3.101, 7.152], [3.122, 10.009, 1.611], [6.398, 1.559, 3.366], [6.658, 2.619, 0.714], [6.267, 12.476, 10.507], [13.015, 5.894, 8.048], [2.786, 1.099, 13.736], [1.734, 3.829, 6.588], [13.146, 7.409, 11.669], [3.905, 0.576, 8.533], [9.803, 5.887, 5.08], [5.701, 5.359, 4.297], [4.695, 4.985, 9.36], [7.475, 9.307, 13.299], [12.649, 14.093, 0.034], [14.352, 1.562, 13.106], [2.592, 14.161, 1.714], [7.872, 11.039, 2.993], [4.685, 10.293, 13.602], [1.329, 6.335, 10.687], [13.558, 5.381, 13.696], [7.131, 5.291, 1.743], [1.169, 11.863, 0.536], [8.39, 12.067, 13.93], [6.018, 1.124, 10.411], [1.834, 12.544, 5.082]], "Se": [[12.643, 9.785, 9.3], [9.309, 8.419, 8.49], [1.731, 9.926, 4.6], [11.578, 7.427, 1.395], [12.911, 0.053, 3.496], [8.401, 3.704, 4.762], [12.149, 12.753, 12.284], [4.162, 10.878, 7.725], [9.151, 14.422, 2.5], [2.009, 7.62, 7.65], [5.73, 6.555, 12.51], [3.95, 7.214, 3.745], [10.354, 8.758, 12.558], [6.258, 14.024, 6.665], [9.367, 9.508, 4.609], [11.105, 11.413, 1.741], [10.106, 0.634, 6.289], [5.797, 10.367, 4.56], [12.301, 1.883, 8.809], [11.298, 5.457, 9.989], [7.0, 9.873, 10.562], [7.8, 2.346, 8.839], [1.624, 4.943, 12.89], [1.159, 1.282, 6.097], [12.357, 3.101, 5.113], [0.184, 3.408, 1.963], [5.944, 7.587, 7.358], [10.73, 3.036, 1.322], [7.228, 8.853, 1.617], [2.124, 1.712, 10.246], [10.294, 2.557, 12.114], [13.102, 12.752, 7.522]]}}, "run_times": ["melt and quench on a learned NEP in LAMMPS, and an anneal on PET-MAD-S 1.6, 6 runs (100 atoms): 1,176 to 1,352 s each on 4 vCPUs (AMD EPYC).", "r²SCAN+rVV10 relaxation in VASP, 5 runs (100 atoms): 548 to 915 s each on 16 vCPUs (AMD EPYC, Intel Xeon).", "a step, with no result, 3 runs: 96 to 7,172 s each on 16 vCPUs (AMD EPYC).", "r²SCAN+rVV10 elastic constants in VASP, 5 runs (100 atoms): 762 to 1,218 s each on 16 vCPUs (AMD EPYC, Intel Xeon).", "HSE06 levels in VASP, 3 runs (100 atoms): 154 to 228 s each on 16 vCPUs (AMD EPYC, Intel Xeon).", "r²SCAN optical spectrum in VASP, 3 runs (100 atoms): 387 to 621 s each on 16 vCPUs (AMD EPYC)."]}